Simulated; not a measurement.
{"formula": "Ba2InAsTe5", "space_group": "Cmc2_1", "property": "relaxed structure and formation energy", "method": {"name": "r²SCAN+rVV10", "program": "dft"}, "notes": ["A learned potential took the relaxation's first steps, and DFT finished it. No distortion of lower symmetry was looked for, except any that an order of spins or orbitals brings, so the crystal may be unstable against one.", "The values with spin–orbit coupling rest on a further run, with no atom moved. All the others leave it out.", "The hull is built from a list of measured and predicted phases of these elements, in the same method. Most of those were relaxed by a learned potential and then loosely by DFT, which in a few left the potential's cell as it was.", "A label such as Ba1 counts that element's sites, in the structure's order.", "The formation energy is relative to bcc Ba, fcc In, grey As and trigonal Te.", "Our list of phases has no other structure of this formula, so none was compared.", "Without spin–orbit coupling, a narrow gap in r²SCAN+rVV10 of a compound of Sb, Te, Hg or Tl can be too wide as well as too narrow.", "With spin–orbit coupling a gap in r²SCAN+rVV10 is usually too narrow, so it needn't be nearer the real one than the gap without."], "structure": {"cell": {"a": 4.503, "b": 20.308, "c": 13.859}, "sites": [["Ba", "4a", 0, 0.1132, 0], ["Ba", "4a", 0, 0.1309, 0.3853], ["In", "4a", 0, 0.433, 0.2405], ["As", "4a", 0, 0.2208, 0.6683], ["Te", "4a", 0, 0.047, 0.6244], ["Te", "4a", 0, 0.281, 0.0369], ["Te", "4a", 0, 0.3039, 0.3184], ["Te", "4a", 0, 0.3503, 0.6906], ["Te", "4a", 0, 0.4969, 0.911]], "relaxed_in": "r²SCAN+rVV10", "before_relaxation": {"source": "a calculated one from the Alexandria database", "space_group": "Cmc2_1", "cell": {"a": 4.554, "b": 20.664, "c": 13.976}, "sites": [["Ba", "4a", 0, 0.1129, 0], ["Ba", "4a", 0, 0.1303, 0.383], ["In", "4a", 0, 0.4326, 0.2378], ["As", "4a", 0, 0.2201, 0.6658], ["Te", "4a", 0, 0.0488, 0.6202], ["Te", "4a", 0, 0.2796, 0.0336], ["Te", "4a", 0, 0.3036, 0.3139], ["Te", "4a", 0, 0.349, 0.6892], ["Te", "4a", 0, 0.4977, 0.9092]]}}, "values": {"formation_energy_eV_per_atom": -1.063, "energy_above_hull_meV_per_atom": 26, "cohesive_energy_eV_per_atom": 3.58, "band_gap_eV": 1.08, "gap_is_direct": false, "least_direct_gap_eV": 1.24, "density_g_per_cm3": 5.78, "volume_Å3_per_atom": 35.2, "magnetic_order": "none", "formation_energy_with_spin_orbit_eV_per_atom": -1.059, "band_gap_with_spin_orbit_eV": 0.93, "least_direct_gap_with_spin_orbit_eV": 0.99, "dimensions_of_bonding": 3, "is_polar": true, "nearest_neighbours_Å": {"As–Te": 2.65, "In–Te": 2.76, "Ba–Te": 3.44}, "neighbours": {"Ba1": "8 Te at 3.44 to 3.77 Å", "Ba2": "8 Te at 3.46 to 3.73 Å", "In": "4 Te (1 at 2.76, 2 at 2.80 and 1 at 2.83 Å) [InTe₄ tetrahedron, angles 99 to 115°]", "As": "5 Te (1 at 2.65, 2 at 2.90 and 2 at 3.11 Å)", "Te1": "2 In at 2.80 Å (107° apart) and 2 Ba at 3.68 and 3.73 Å", "Te2": "2 As at 2.90 Å (102° apart) and 3 Ba (1 at 3.44 and 2 at 3.56 Å)", "Te3": "1 In at 2.83 Å, 2 As at 3.11 Å and 3 Ba (1 at 3.63 and 2 at 3.77 Å)", "Te4": "1 As at 2.65 Å and 4 Ba (2 at 3.54 and 2 at 3.55 Å)", "Te5": "1 In at 2.76 Å and 4 Ba (2 at 3.46 and 2 at 3.49 Å)"}, "lowest_mixture_of_other_formulas": [{"formula": "BaTe2", "space_group": "I4/mcm", "share_of_atoms": 0.5, "formation_energy_eV_per_atom": -1.433, "structure_is_from": "the Materials Project"}, {"formula": "BaIn2Te4", "space_group": "Cccm", "share_of_atoms": 0.389, "formation_energy_eV_per_atom": -0.959, "structure_is_from": "the Materials Project"}, {"formula": "As", "share_of_atoms": 0.111}], "energy_above_that_mixture_meV_per_atom": 26}, "notes_on_the_results": {"notes": ["No moments survive from a start with parallel spins.", "The band gap is indirect, from a point near k = (0.26, 0.33, 0) to a point near k = (0, 1, 0.17). The least direct gap lies at Γ. Here k is in the reciprocal axes of the conventional cell."], "on_the_method": {"known_error": "On compounds with a large volume per atom in our tests, it missed measured formation enthalpies by 0.06 eV per atom and volumes by 1.7% on average. Its competing phases and elements may have used any of our builds. Put on one zero, their energies agreed within 0.13 meV per atom in nine of ten, but about one magnetic run in fifty ended in another state."}}, "run_times": {"relaxation_and_ground_state": ["The learned potential PET-MAD, first guess at the structure, which DFT may not use (18 atoms): 12 s on 4 vCPUs (Intel Xeon).", "r²SCAN+rVV10 single point, 2 runs (18 atoms): 24 s (10 k-points) and 57 s (20 k-points, spin-polarised) on 4 vCPUs (AMD EPYC).", "r²SCAN+rVV10 relaxation, 2 runs (18 atoms): 36 s (20 k-points, 9 steps) and 53 s (81 k-points, 5 steps) on 16 vCPUs (AMD EPYC).", "r²SCAN+rVV10 single point with band energies, 3 runs (18 atoms, 20 k-points): from 20 s (bands at 28 k-points) to 22 s (bands at 20 k-points) on 16 vCPUs (AMD EPYC), summing to 64 s.", "r²SCAN+rVV10+SOC single point with band energies, 2 runs (18 atoms, 10 k-points): 40 s (bands at 11 k-points) and 83 s (with a search for the band edges over many further k-points) on 16 vCPUs (AMD EPYC).", "Together these used 80 vCPU-minutes."]}}